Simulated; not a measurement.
{"formula": "CdMoSbO6", "space_group": "P4_2nm", "property": "magnetic ordering temperature, exchange couplings and magnons", "method": {"name": "r²SCAN+U (U = 2.7 eV on Mo) fit to collinear orders' energies, with a classical Monte Carlo", "program": "The DFT code and UppASD 6.0.2", "known_error": "On oxides and fluorides with a U it was mostly too low, and came within a quarter of the measured ordering temperature for 7 of 9 in our first test but only 1 of 11 in a second, where it gave 0.1 to 2 times the measured one, and it was far too high for a ferromagnetic iodide."}, "notes": ["The couplings are from the energies of collinear orders, with the relaxed crystal held. 12 runs were made, in cells of up to 36 atoms. The k-meshes have 24 to 75 points.", "The magnons are from linear spin-wave theory without anisotropy.", "The Curie–Weiss temperature is much rougher than an ordering temperature, and can have the wrong sign where couplings compete.", "A coupling's neighbours are the number of such pairs that an atom of its first site has, on average.", "With the same couplings, quantum spins S would have mean-field and Curie–Weiss temperatures (S + 1)/S times as large as these classical ones.", "With a U the couplings and magnons may still be too strong. Classical spins order too low, which can hide that in the temperature.", "The values leave out spin–orbit coupling.", "The remaining notes are on the crystal's structure and ground state.", "The gap in r²SCAN+U may be too narrow, but a U on Mo or W can also open a gap in a crystal that is really a metal.", "r²SCAN+U can choose the wrong magnetic order, or give one to a crystal that really has none.", "A U can give moments to a compound with one d electron that really has none, as it does the metal SrVO₃, and VO₂, whose ions really pair."], "caution": "Some of these results are doubtful; see the notes after them.", "structure": {"cell": {"a": 4.758, "c": 9.66}, "sites": [["Cd", "2a", 0, 0, 0], ["Mo", "2a", 0, 0, 0.3352], ["Sb", "2a", 0, 0, 0.6649], ["O", "4c", 0.1784, 0.1784, 0.4963], ["O", "4c", 0.2119, 0.2119, 0.1802], ["O", "4c", 0.2182, 0.2182, 0.8115]], "relaxed_in": "r²SCAN+U (U = 2.7 eV on Mo)", "starting_structure": "a calculated one from the Alexandria database"}, "values": {"neel_temperature_K": 6.9, "mean_field_temperature_K": 9.3, "curie_weiss_temperature_K": -5.4, "model_keeps_the_order": true, "magnon_bandwidth_meV": 7.3, "fastest_magnon_speed_km_per_s": 2.8, "slowest_magnon_speed_km_per_s": 1.5, "mean_spins_with_what_they_induce_μB": {"Mo": 1.0}, "chief_couplings": [{"pair": "Mo–Mo", "distance_Å": 4.76, "neighbours": 4, "spins": "parallel", "J_meV": 0.22}, {"pair": "Mo–Mo", "distance_Å": 5.89, "neighbours": 4, "spins": "opposed", "J_meV": -0.24}, {"pair": "Mo–Mo", "distance_Å": 5.89, "neighbours": 4, "spins": "opposed", "J_meV": -0.23}, {"pair": "Mo–Mo", "distance_Å": 6.73, "neighbours": 2, "spins": "parallel", "J_meV": -0.18}]}, "ground_state": {"method": "r²SCAN+U", "program": "dft", "energy_above_hull_meV_per_atom": 68, "magnetic_order": "antiferromagnetic"}, "notes_on_the_results": {"notes": ["They are fitted to E = −Σ J e·e over pairs of unit vectors, so a positive J favours parallel spins. There are 4 couplings, out to 6.7 Å, which take in those of longer bonds. The fit has no separate term for one bond within that reach, at 6.73 Å, so its coupling is either missing or taken in by others. The fit misses the energies by 0.04 meV per spin, where those energies span 1.9 meV per spin. So large a misfit could hide weak couplings that matter, so the results are rough.", "All of one atom's couplings add up to: Mo +2.41 meV. In such a sum each counts as positive where it favours this order. In the model, parallel spins lie 1.9 meV per spin above this order, with the structure held.", "In the model this order is stable against every small turn, so no spiral, canting or other order lies lower."]}, "run_times": {"this_property": ["r²SCAN+U single point, 8 runs (spin-polarised): from 21 s (18 atoms, 75 k-points) to 96 s (36 atoms, 32 k-points) on 4 vCPUs (Intel Xeon), summing to 6.5 min.", "r²SCAN+U single point, 4 runs (36 atoms, spin-polarised): from 27 s (32 k-points) to 32 s (24 k-points) on 16 vCPUs (Intel Xeon), summing to 1.9 min.", "UppASD, classical Heisenberg Monte Carlo temperature scan with the model's ground state and spin waves (2 spins and 14 couplings per cell, supercells of some thousands of spins): 16 s on 16 vCPUs (AMD EPYC).", "Together these used 62 vCPU-minutes."]}}